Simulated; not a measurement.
{"formula": "CaLaIrGe2", "space_group": "C2/m", "property": "Mössbauer parameters", "of": {"nucleus": "193Ir"}, "method": {"name": "r²SCAN", "program": "dft", "known_error": "These runs use's own PAW data, which differ from the ground state's."}, "notes": ["Spin–orbit coupling is left out, which can move the gradients at and beside Ir. In our tests it moved some heavy elements' by next to nothing, and Bi's in Bi₂Se₃ by over half."], "values": {"sites": {"Ir": {"isomer_shift_mm_per_s": 0.61, "quadrupole_splitting_mm_per_s": 2.61, "Vzz_1e21_V_per_m2": 16.9, "asymmetry": 0.02, "Vzz_axis": "towards a neighbouring Ge"}}}, "structure": {"cell": {"a": 11.102, "b": 4.339, "c": 10.619, "beta": 117.04}, "sites": [["Ca", "4i", 0.0092, 0, 0.3366], ["La", "4i", 0.1945, 0, 0.1186], ["Ir", "4i", 0.2748, 0, 0.6631], ["Ge", "4i", 0.3321, 0, 0.4474], ["Ge", "4i", 0.4892, 0, 0.1195]], "relaxed_in": "r²SCAN", "starting_structure": "a calculated one, made by putting other elements into a structure from the Materials Project or the Crystallography Open Database and relaxing it with the learned potential PET-OMat"}, "ground_state": {"method": "r²SCAN", "program": "dft", "energy_above_hull_meV_per_atom": 56, "magnetic_order": "none"}, "notes_on_the_results": {"notes": ["The parameters are for atoms at rest. Velocities are for the γ ray of 73 keV. The splitting has the sign of eQVzz, for the ground level's tabulated quadrupole moment Q of +751 mb (Stone, IAEA, INDC(NDS)-0833, 2021).", "By Löwdin's projections in the DFT code, Ir's d orbitals hold 8.08 electrons, and dxy + dx²−y² − (dxz + dyz)/2 − dz² is −0.05, with z along the axis of Vzz. These counts move charge from anions to cations, so they compare only between sites with like neighbours, and to about 0.03 electron. A positive imbalance makes Vzz more positive, but uneven p orbitals, which aren't counted, often outweigh it.", "The isomer shift is against Ir metal, from the density at the nucleus by a straight line that is fitted to the measured shifts of 7 sites. So few sites make the known error itself unsure, and five of them are complex ions, which we calculated in salts of our own choice."]}, "run_times": {"this_property": ["r²SCAN single point with electric field gradients (10 atoms, 1,920 k-points): 46 s on 16 vCPUs (Intel Xeon).", "r²SCAN single point with electric field gradients on a coarser k-mesh as a check (10 atoms, 960 k-points): 1.9 min on 4 vCPUs (Intel Xeon).", "r²SCAN single point (10 atoms, 480 k-points): 20 s on 16 vCPUs (AMD EPYC).", "Together these used 25 vCPU-minutes."]}}